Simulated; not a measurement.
{"title": "On α-AlF₃(11-20), B(CH₃)₃ hands one CH₃ to one Al atom, and leaves with one of the surface's halogen atoms", "sort": "barrier of a ligand exchange", "process": "A model of a step in thermal atomic layer etching. Materials and reagents are varied systematically, so this pair needn't be a known or workable etch.", "equation": "F* + B(CH₃)₃ → CH₃* + BF(CH₃)₂", "notation": "A star marks what is bound to the surface. Each gas is the one written molecule, though some would condense or form dimers, as those of Al and Ga do strongly.", "surface": "α-AlF₃(11-20). The reacting atom is one of the top Al atoms, chosen for its low coordination. It starts with 5 F as neighbours, of which 1 F is terminal. Only paths that hand the ligand to that atom were searched.", "series": [{"series": "On fluorides and fluorinated surfaces, B(CH₃)₃ hands one CH₃ to a metal atom, and leaves with one of the surface's halogen atoms", "what_changes": "the surface", "here": "α-AlF₃(11-20)"}, {"series": "On surfaces of AlF₃, B(CH₃)₃ hands one CH₃ to a metal atom, and leaves with one of the surface's halogen atoms", "what_changes": "the face or the site", "here": "α-AlF₃(11-20)"}, {"series": "On α-AlF₃(11-20), a reagent hands one CH₃ to one Al atom, and leaves with one of the surface's halogen atoms", "what_changes": "the reagent", "here": "B(CH₃)₃"}, {"series": "On α-AlF₃(11-20), M(CH₃)₃ hands one CH₃ to one Al atom, and leaves with one of the surface's halogen atoms", "what_changes": "the central atom M", "here": "B"}, {"series": "On α-AlF₃(11-20), BL₃ hands one L to one Al atom, and leaves with one of the surface's halogen atoms", "what_changes": "the ligand L", "here": "CH₃"}], "method": {"slab": "The slab was cut from the crystal, at r²SCAN+rVV10's lattice, as a stoichiometric and nonpolar one whose ending the learned potential PET-MAD chose. Both its sides were relaxed in r²SCAN+rVV10 before its lowest atoms were held. For this record DFT relaxed all but the 20 held atoms of the slab's 128 (Al₃₂F₉₆), in a periodic cell of 11.85 by 12.49 Å at 69° (1.39 nm²) that is 27.5 Å high.", "dft": "Plane-wave PAW DFT, with a cutoff of 570 eV (around which the plane waves fade out), the Γ point alone, Gaussian smearing of 0.02 eV and a dipole correction. Each gas is one molecule in a box, at the same cutoff. Structures were converged on r²SCAN+rVV10's own forces, to 0.03 eV/Å unless a doubt says otherwise, by our optimiser, in which a learned potential only chooses the next point. Each energy is then a single point with a search for lower electronic states, magnetic ones included. The values in HSE06-D3(BJ), rev-vdW-DF2, RPBE and ωB97M-V are such single points on r²SCAN+rVV10's structures, and not those methods' own minima or saddles. RPBE has no dispersion term, so can put a state that dispersion binds, as it does a large adsorbed molecule, far too high.", "search": "Paths were searched with the potential PET-MAD (PET-MAD-S 1.6, learned from r²SCAN without spin), with D3(BJ) added. From 45 choices of reacting atoms it relaxed 241 poses with the bonds half made, tried to climb from 39 of them to saddles, and drove the bonds from 20 other starts, and found 36 paths, repeats included. The choices were of these sorts: B goes to a terminal F of the same Al atom; B goes to a terminal F that isn't bonded to that Al atom; B goes to a bridging F of the same Al atom; B goes to a bridging F that isn't bonded to that Al atom. 3 of the lowest paths were then tried in DFT. The record gives one that runs downhill from the gas if there is one, and otherwise the lowest, preferring those without side reactions. Each saddle has a negative curvature in DFT, and was followed down on both sides. A lower path, or another reaction altogether, may exist. Where a path's products lie above its saddle, it was ranked mostly by their energy in the potential. The chosen path began with the reagent's centre already on the anion, so DFT also sought the way there, by drawing that bond apart. The potential also searched for deeper bound states, from about 30 starts in which the ligand had already passed.", "zero_point_terms": "They are harmonic, from the vibrations of 19 atoms at and around the reacting bonds, with all the others held.", "warnings": "The optimiser's points go through the program's interface for dynamics, which can warn of a trajectory's energy whenever the search jumps to an unrelated structure. A real change of electronic state at a given structure shows against its single point, and is then listed as a doubt."}, "known_errors": ["This sort missed our check against the temperatures at which chlorosilanes begin to exchange Cl for F on fluoride powders, which tests only an order. Over 14 cases, the path's highest point over the free reagent in r²SCAN+rVV10 put 16 of 22 like pairs (73%) in the measured order, where the mark was 75% and chance gives 50%. No other reagent or sort of surface was tested. Si(CH₃)₄, which doesn't react, lay above SiCl₄ on 5 of the 5 fluorides that have both values, where the mark was 5 of 6. No single step's measured barrier was found.", "A search with twice the effort and another seed led DFT to a highest saddle or a product over 0.1 eV lower in 8 of 28 repeated cases (by up to 1.19 eV), and to another sort of outcome in 3. On bare oxides alone, it found a lower one in 4 of 7. A finer k-mesh changed 14 cases' energies by 0.003 eV on average (0.4% of their mean size), and by at most 0.01.", "Molecules and crystals passed our check of the changes between like cases, against measured or tabulated enthalpies, which include the vibrations that these energies lack. r²SCAN+rVV10's mean errors, with their shares of the enthalpies' mean size, were 0.17 eV (5%) for 19 sublimations of halides, 0.10 eV (9%) for 13 gaseous dimers and adducts, 0.31 eV (33%) for 9 gas reactions that each exchange two to four F for Cl (half of it from InF₃ alone) and 0.33 eV (35%) for 4 reactions that form gaseous acetylacetonates. In the first two groups its values mostly lie above the enthalpies. On r²SCAN+rVV10's structures the four shares were 4, 8, 50 and 52% in HSE06-D3(BJ); 11, 10, 39 and 46% in rev-vdW-DF2; 43, 42, 41 and 53% in RPBE; 4, 5, 35 and 24% in ωB97M-V.", "Energies are electronic ones, extrapolated to no smearing, with no zero-point, thermal or entropy terms and no spin–orbit coupling. They hold for this slab and coverage, and the slab's size wasn't varied for this case."], "reacting_bonds": {"site_and_mechanism": "B goes to a terminal F of the same Al atom", "bonds_to_form": ["C138–Al32", "B129–F117"], "bonds_to_break": ["B129–C138"], "bonds_free_to_break_or_stay": ["F117–Al32"]}, "outcome": "One saddle was found on the path. This path's largest rise is from the path's start to the products apart. Off this path, a larger rise is the leaving molecule's desorption (with any later settling of the surface), after the exchange, from the most strongly bound state that a separate search found.", "values": [{"quantity": "barrier", "definition": "The energy of the saddle less that of the path's start.", "eV": {"r²SCAN+rVV10": 0.47, "HSE06-D3(BJ)": 0.39, "rev-vdW-DF2": 0.39, "RPBE": 0.24, "ωB97M-V": 0.43}, "agreement": "The slab's 4 methods with dispersion span 0.08 eV, or 17% of r²SCAN+rVV10's value.", "zero_point_term_to_add_eV": {"r²SCAN+rVV10": -0.07}}, {"quantity": "saddle's energy from the gas", "definition": "The energy of the saddle less that of the reactants apart. It's negative where the saddle lies below the gas's level.", "eV": {"r²SCAN+rVV10": -0.29, "HSE06-D3(BJ)": -0.19, "rev-vdW-DF2": -0.12, "RPBE": 0.74, "ωB97M-V": -0.25}, "agreement": "The slab's 4 methods with dispersion agree on the sign, and span 0.17 eV, or 59% of r²SCAN+rVV10's value. RPBE, without dispersion, has the opposite sign to r²SCAN+rVV10.", "zero_point_term_to_add_eV": {"r²SCAN+rVV10": 0.04}}, {"quantity": "reverse barrier", "definition": "The energy of the saddle less that of the path's end.", "eV": {"r²SCAN+rVV10": 0.23, "HSE06-D3(BJ)": 0.23, "rev-vdW-DF2": 0.23, "RPBE": 0.22, "ωB97M-V": 0.27}, "agreement": "The slab's 4 methods with dispersion span 0.04 eV, or 17% of r²SCAN+rVV10's value.", "zero_point_term_to_add_eV": {"r²SCAN+rVV10": 0.0}}, {"quantity": "largest rise", "definition": "Each method's own largest rise from one state to a later one, between the reactants and the products, among the path's states that it calculated. In r²SCAN+rVV10 it's from the path's start to the products apart.", "eV": {"r²SCAN+rVV10": 0.98, "HSE06-D3(BJ)": 0.76, "rev-vdW-DF2": 0.69, "RPBE": 0.74, "ωB97M-V": 0.86}, "agreement": "The slab's 4 methods with dispersion span 0.29 eV, or 30% of r²SCAN+rVV10's value.", "zero_point_term_to_add_eV": {"r²SCAN+rVV10": -0.11}}, {"quantity": "adsorption energy", "definition": "The energy of the path's start less that of the reactants apart. It's negative where the gas binds. That state is a chemically bound adduct, with B129–F117 formed. Only places near the reacting sites were searched.", "eV": {"r²SCAN+rVV10": -0.75, "HSE06-D3(BJ)": -0.59, "rev-vdW-DF2": -0.51, "RPBE": 0.51, "ωB97M-V": -0.69}, "agreement": "The slab's 4 methods with dispersion agree on the sign, and span 0.24 eV, or 32% of r²SCAN+rVV10's value. RPBE, without dispersion, has the opposite sign to r²SCAN+rVV10.", "zero_point_term_to_add_eV": {"r²SCAN+rVV10": 0.11}}, {"quantity": "reaction energy", "definition": "The energy of the products apart less that of the reactants apart. It's negative where the step releases energy. The surface after was relaxed from this path's end, and may not be in its lowest form.", "eV": {"r²SCAN+rVV10": 0.23, "HSE06-D3(BJ)": 0.17, "rev-vdW-DF2": 0.18, "RPBE": 0.27, "ωB97M-V": 0.17}, "agreement": "The slab's 4 methods with dispersion agree on the sign, and span 0.06 eV, or 26% of r²SCAN+rVV10's value. RPBE, without dispersion, has the same sign as r²SCAN+rVV10.", "zero_point_term_to_add_eV": {"r²SCAN+rVV10": 0.0}}, {"quantity": "reaction energy before anything leaves", "definition": "The energy of the path's end less that of the reactants apart.", "eV": {"r²SCAN+rVV10": -0.52, "HSE06-D3(BJ)": -0.42, "rev-vdW-DF2": -0.35, "RPBE": 0.52, "ωB97M-V": -0.52}, "agreement": "The slab's 4 methods with dispersion agree on the sign, and span 0.17 eV, or 33% of r²SCAN+rVV10's value. RPBE, without dispersion, has the opposite sign to r²SCAN+rVV10.", "zero_point_term_to_add_eV": {"r²SCAN+rVV10": 0.04}}, {"quantity": "desorption energy of what leaves", "definition": "The energy of the products apart less that of the path's end. It includes the surface's relaxation afterwards, and no barrier to it was searched for.", "eV": {"r²SCAN+rVV10": 0.75, "HSE06-D3(BJ)": 0.59, "rev-vdW-DF2": 0.53, "RPBE": -0.26, "ωB97M-V": 0.7}, "agreement": "The slab's 4 methods with dispersion agree on the sign, and span 0.22 eV, or 29% of r²SCAN+rVV10's value. RPBE, without dispersion, has the opposite sign to r²SCAN+rVV10.", "zero_point_term_to_add_eV": {"r²SCAN+rVV10": -0.05}}, {"quantity": "energy of the deepest bound state that a separate search found", "definition": "From the reactants apart. The potential proposed it, and DFT relaxed it. The way into it wasn't calculated. In it the exchange is done, and the molecule that is to leave is still adsorbed. It has the bonds Al31–F117 1.89, Al32–C138 1.93, F117–B129 1.43, B129–C130 1.54 and B129–C134 1.54 Å.", "eV": {"r²SCAN+rVV10": -1.01, "HSE06-D3(BJ)": -0.87, "rev-vdW-DF2": -0.79, "RPBE": 0.13, "ωB97M-V": -1.01}, "agreement": "The slab's 4 methods with dispersion agree on the sign, and span 0.22 eV, or 22% of r²SCAN+rVV10's value. RPBE, without dispersion, has the opposite sign to r²SCAN+rVV10."}, {"quantity": "rise from that state", "definition": "The energy of the leaving gas and the surface after the step, less that state's. It is the leaving molecule's desorption (with any later settling of the surface), after the exchange, from the most strongly bound state that a separate search found. It matters only if the molecule reaches that state. The other values count from the path's own states.", "eV": {"r²SCAN+rVV10": 1.24, "HSE06-D3(BJ)": 1.04, "rev-vdW-DF2": 0.97, "RPBE": 0.14, "ωB97M-V": 1.18}, "agreement": "The slab's 4 methods with dispersion span 0.27 eV, or 22% of r²SCAN+rVV10's value."}], "rate_constants": {"about": "log₁₀ of rates in s⁻¹ over one saddle at one site, by harmonic transition-state theory. Each takes its method's energies, and r²SCAN+rVV10's quantum vibrations of the atoms that the zero-point terms cover, with those under 50 cm⁻¹ raised to that. The spread is that of the methods with dispersion. It isn't the whole error, since tunnelling, other paths, anharmonic motion and the other atoms' entropy are left out. None is given where a barrier is too low for the theory, or from a molecule that the method binds by under 3kT. They haven't been checked against measurements, and aren't rates of growth or etching.", "tables": [{"of": "From the gas over the saddle. It's for a free site and an ideal gas at 1 Torr, and holds while adsorbed molecules mostly desorb again. None is given where they would mostly fill the site. The products lie above this saddle, so the whole step can be far slower.", "rates": [{"celsius": 150, "log10_per_second": {"r²SCAN+rVV10": 2.5, "HSE06-D3(BJ)": 1.4, "rev-vdW-DF2": 0.5, "RPBE": -9.8, "ωB97M-V": 2.1}, "spread_in_decades": 2.0}, {"celsius": 250, "log10_per_second": {"r²SCAN+rVV10": 2.0, "HSE06-D3(BJ)": 1.1, "rev-vdW-DF2": 0.4, "RPBE": -8.0, "ωB97M-V": 1.7}, "spread_in_decades": 1.6}, {"celsius": 350, "log10_per_second": {"r²SCAN+rVV10": 1.7, "HSE06-D3(BJ)": 0.9, "rev-vdW-DF2": 0.3, "RPBE": -6.7, "ωB97M-V": 1.4}, "spread_in_decades": 1.4}]}, {"of": "From the path's start over the saddle. The molecule can desorb instead, so this doesn't rank gases by how readily they react. The products lie above this saddle, so the whole step can be far slower.", "rates": [{"celsius": 150, "log10_per_second": {"r²SCAN+rVV10": 8.9, "HSE06-D3(BJ)": 9.7, "rev-vdW-DF2": 9.7, "RPBE": null, "ωB97M-V": 9.3}, "spread_in_decades": 0.8}, {"celsius": 250, "log10_per_second": {"r²SCAN+rVV10": 9.9, "HSE06-D3(BJ)": 10.6, "rev-vdW-DF2": 10.6, "RPBE": null, "ωB97M-V": 10.2}, "spread_in_decades": 0.7}, {"celsius": 350, "log10_per_second": {"r²SCAN+rVV10": 10.6, "HSE06-D3(BJ)": 11.2, "rev-vdW-DF2": 11.2, "RPBE": null, "ωB97M-V": 10.9}, "spread_in_decades": 0.6}]}, {"of": "Backwards from the path's end over the saddle. The molecule can desorb instead, so this doesn't rank gases by how readily they react.", "rates": [{"celsius": 150, "log10_per_second": {"r²SCAN+rVV10": 9.7, "HSE06-D3(BJ)": 9.8, "rev-vdW-DF2": 9.7, "RPBE": null, "ωB97M-V": 9.3}, "spread_in_decades": 0.5}, {"celsius": 250, "log10_per_second": {"r²SCAN+rVV10": 10.2, "HSE06-D3(BJ)": 10.3, "rev-vdW-DF2": 10.2, "RPBE": null, "ωB97M-V": 9.9}, "spread_in_decades": 0.4}, {"celsius": 350, "log10_per_second": {"r²SCAN+rVV10": 10.5, "HSE06-D3(BJ)": 10.6, "rev-vdW-DF2": 10.5, "RPBE": null, "ωB97M-V": 10.3}, "spread_in_decades": 0.3}]}]}, "notes": ["The bond B129–F117 is already made at the path's start, so the reagent is chemically bound there. A rough scan in DFT found no higher saddle on the way into that adduct."], "states": {"about": "All of these are r²SCAN+rVV10's, unless a key names another method. An atom's number is its place in the cell, and a bonded neighbour is any atom within about 1.3 times the sum of the covalent radii, which at a saddle can be a mere contact. Energies count from the surface before the step, with any arriving gas far away. An imaginary wavenumber is from DFT's curvature along a direction that the optimiser's model gave, so its size is a lower limit. Stiff vibrations are the harmonic ones above 1300 cm⁻¹, of the atoms around the reacting bonds alone. A slab's gap and edges are those of the whole thin slab at its k-points, surface states and underside included, so they aren't the material's own. Where a molecule has no bound empty level, its LUMO is a state of its box. The dipole is the whole cell's, and is positive where its positive end is on top.", "in_order": [{"state": "the surface before the step", "is": "a minimum", "lengths_Å": {"F117–Al32": 1.64}, "bonded_neighbours_Å": {"Al32": "F117 1.64, F90 1.76, F87 1.79, F86 1.81, F102 1.83", "F117": "Al32 1.64"}, "bader_charges_e": {"Al32": 2.65, "F117": -0.86}, "gap_eV": {"r²SCAN+rVV10": 7.12, "HSE06-D3(BJ)": 8.54}, "band_edges_from_the_vacuum_eV": {"r²SCAN+rVV10": {"highest_filled": -10.54, "lowest_empty": -3.43}, "HSE06-D3(BJ)": {"highest_filled": -11.74, "lowest_empty": -3.2}}, "dipole_e_Å": 0.0}, {"state": "the arriving gas", "is": "a molecule of BC₃H₉", "lengths_Å": {"B129–C138": 1.57}, "bonded_neighbours_Å": {"B129": "C138 1.57, C130 1.57, C134 1.57", "C138": "H139 1.09, H141 1.09, H140 1.10, B129 1.57"}, "bader_charges_e": {"B129": 2.08, "C138": -0.67}, "homo_lumo_gap_eV": {"r²SCAN+rVV10": 6.66, "HSE06-D3(BJ)": 7.56}}, {"state": "the path's start", "is": "a minimum", "energy_eV": -0.75, "lengths_Å": {"C138–Al32": 2.21, "B129–F117": 1.73, "B129–C138": 1.66, "F117–Al32": 1.75}, "bonded_neighbours_Å": {"Al32": "F117 1.75, F86 1.80, F90 1.81, F102 1.81, F87 1.83, C138 2.21", "F117": "B129 1.73, Al32 1.75", "B129": "C130 1.58, C134 1.61, C138 1.66, F117 1.73", "C138": "H141 1.09, H140 1.09, H139 1.11, B129 1.66, Al32 2.21"}, "bader_charges_e": {"Al32": 2.64, "F117": -0.86, "B129": 2.06, "C138": -0.86, "sum over the atoms from the gas": 0.05}, "gap_eV": {"r²SCAN+rVV10": 5.6, "HSE06-D3(BJ)": 6.54}, "dipole_e_Å": 0.65}, {"state": "the saddle", "is": "a saddle", "energy_eV": -0.29, "lengths_Å": {"C138–Al32": 1.99, "B129–F117": 1.48, "B129–C138": 2.34, "F117–Al32": 1.9}, "angles_deg": {"B129–C138–Al32": 75, "F117–Al32–C138": 92, "C138–B129–F117": 91, "Al32–F117–B129": 102}, "imaginary_wavenumber_per_cm": 186, "bonded_neighbours_Å": {"Al32": "F86 1.84, F87 1.84, F102 1.86, F90 1.87, F117 1.90, C138 1.99", "F117": "B129 1.48, Al32 1.90", "B129": "F117 1.48, C130 1.55, C134 1.55", "C138": "H141 1.09, H140 1.09, H139 1.10, Al32 1.99"}, "bader_charges_e": {"Al32": 2.61, "F117": -0.9, "B129": 2.13, "C138": -0.75}, "gap_eV": {"r²SCAN+rVV10": 5.3, "HSE06-D3(BJ)": 6.21}, "dipole_e_Å": 0.69}, {"state": "the path's end", "is": "a minimum", "energy_eV": -0.52, "lengths_Å": {"C138–Al32": 1.95, "B129–F117": 1.43, "B129–C138": 3.28, "F117–Al32": 2.0}, "bonded_neighbours_Å": {"Al32": "F87 1.85, F86 1.86, F102 1.87, F90 1.91, F117 2.00, C138 1.95", "F117": "B129 1.43, Al32 2.00", "B129": "F117 1.43, C134 1.53, C130 1.54", "C138": "H139 1.09, H140 1.09, H141 1.10, Al32 1.95"}, "bader_charges_e": {"Al32": 2.58, "F117": -0.89, "B129": 2.2, "C138": -0.7}, "gap_eV": {"r²SCAN+rVV10": 4.77, "HSE06-D3(BJ)": 5.72}, "dipole_e_Å": 0.65}, {"state": "the surface after the step", "is": "a minimum", "lengths_Å": {"C138–Al32": 1.93}, "stiff_vibrations_per_cm": [1444, 1456, 3011, 3082, 3108], "bonded_neighbours_Å": {"Al32": "F90 1.79, F87 1.81, F86 1.85, F102 1.88, C138 1.93", "C138": "H141 1.09, H139 1.09, H140 1.10, Al32 1.93"}, "bader_charges_e": {"Al32": 2.56, "C138": -0.76}, "gap_eV": {"r²SCAN+rVV10": 5.39, "HSE06-D3(BJ)": 6.33}, "band_edges_from_the_vacuum_eV": {"r²SCAN+rVV10": {"highest_filled": -8.49, "lowest_empty": -3.11}, "HSE06-D3(BJ)": {"highest_filled": -9.2, "lowest_empty": -2.87}}, "dipole_e_Å": 0.24}, {"state": "the leaving gas", "is": "a molecule of BC₂H₆F", "lengths_Å": {"B129–F117": 1.34}, "bonded_neighbours_Å": {"F117": "B129 1.34", "B129": "F117 1.34, C134 1.56, C130 1.56"}, "bader_charges_e": {"F117": -0.85, "B129": 2.21}, "homo_lumo_gap_eV": {"r²SCAN+rVV10": 6.97, "HSE06-D3(BJ)": 7.8}}]}, "structures": {"about": "Positions in Å of the reacting groups and the atoms that hold them, with the vacuum along +z. The minima and saddles are r²SCAN+rVV10's. The slab is periodic in its plane, so two bonded atoms may be printed a cell apart.", "the path's start": "Al32 2.21 5.83 14.48; F86 1.26 7.31 14.87; F87 0.76 5.21 13.55; F90 2.75 6.67 12.97; F102 3.07 4.34 13.93; F117 3.61 6.37 15.38; B129 3.24 5.37 16.75; C130 3.36 6.37 17.96; H131 2.64 7.19 17.92; H132 3.19 5.84 18.91; H133 4.36 6.80 18.02; C134 4.36 4.22 16.65; H135 5.24 4.46 17.24; H136 4.00 3.24 16.98; H137 4.82 4.15 15.64; C138 1.67 4.95 16.43; H139 1.30 4.29 15.63; H140 1.59 4.20 17.22; H141 0.92 5.70 16.67", "the saddle": "Al32 2.14 5.80 14.61; F86 1.29 7.41 14.85; F87 0.77 5.22 13.53; F90 2.80 6.62 13.07; F102 3.17 4.36 14.05; F117 3.69 6.49 15.47; B129 3.47 6.08 16.87; C130 2.92 7.23 17.75; H131 2.11 7.80 17.29; H132 2.57 6.87 18.72; H133 3.74 7.93 17.95; C134 4.46 4.96 17.33; H135 5.43 5.43 17.51; H136 4.14 4.48 18.25; H137 4.63 4.18 16.59; C138 1.46 5.03 16.32; H139 1.08 4.06 15.98; H140 1.98 4.73 17.23; H141 0.62 5.63 16.64", "the path's end": "Al32 2.09 5.74 14.62; F86 1.32 7.42 14.87; F87 0.73 5.26 13.47; F90 2.80 6.61 13.08; F102 3.15 4.35 13.97; F117 3.75 6.45 15.48; B129 3.94 6.89 16.83; C130 3.31 8.27 17.14; H131 2.29 8.09 17.52; H132 3.85 8.78 17.93; H133 3.21 8.94 16.28; C134 4.70 5.93 17.74; H135 5.76 6.21 17.66; H136 4.42 6.05 18.79; H137 4.62 4.89 17.45; C138 1.36 4.94 16.24; H139 1.17 3.87 16.13; H140 1.99 5.03 17.13; H141 0.39 5.40 16.49", "the deeper bound state": "Al31 -0.14 -0.07 14.48; Al32 2.21 5.83 14.46; F86 1.20 7.31 14.83; F87 0.77 5.15 13.63; F90 2.80 6.69 13.01; F102 3.10 4.32 13.76; F117 0.70 0.88 15.88; B129 1.70 1.05 16.88; C130 2.84 0.01 16.83; H131 3.75 0.37 17.32; H132 2.53 -0.90 17.37; H133 3.08 -0.32 15.82; C134 1.31 2.06 17.97; H135 2.17 2.44 18.51; H136 0.72 2.88 17.57; H137 0.67 1.54 18.70; C138 3.10 5.74 16.17; H139 2.65 4.98 16.81; H140 4.17 5.48 16.08; H141 3.05 6.69 16.71"}, "run_times": ["search for a molecule's low forms with the learned potential OrbMol-v2, 2 runs (10 to 13 atoms): 18 to 21 s each on 8 vCPUs (AMD EPYC).", "search for the step's paths with the learned potential PET-MAD and D3(BJ) (141 atoms): 6,301 s on 16 vCPUs (Intel Xeon).", "r²SCAN+rVV10 relaxation, with the learned potential PET-MAD choosing the steps, 10 runs (128 to 141 atoms): 46 to 397 s each on 16 vCPUs (AMD EPYC, Intel Xeon, Intel Xeon 6975P-C).", "r²SCAN+rVV10 single point, with a search for lower electronic states, 13 runs (128 to 141 atoms): 55 to 147 s each on 16 vCPUs (AMD EPYC, Intel Xeon, Intel Xeon 6975P-C).", "r²SCAN+rVV10 relaxation of a molecule in the DFT code, with the learned potential PET-MAD choosing the steps, 3 runs (10 to 13 atoms): 33 to 85 s each on 8 vCPUs (AMD EPYC, AMD EPYC 9755, Intel Xeon).", "r²SCAN+rVV10 single point of a molecule in the DFT code, with a search for lower electronic states, 5 runs (10 to 13 atoms): 40 to 61 s each on 8 vCPUs (AMD EPYC, AMD EPYC 9755, Intel Xeon).", "r²SCAN+rVV10 search for saddles and their ends in the DFT code, with the learned potential PET-MAD choosing the steps, 2 runs (141 atoms): 384 to 623 s each on 16 vCPUs (AMD EPYC).", "rev-vdW-DF2 single point of a molecule in the DFT code, with a search for lower electronic states, 4 runs (10 to 13 atoms): 19 to 44 s each on 8 vCPUs (AMD EPYC).", "RPBE single point of a molecule in the DFT code, with a search for lower electronic states, 4 runs (10 to 13 atoms): 9 to 26 s each on 8 vCPUs (AMD EPYC).", "HSE06-D3(BJ) single point of a molecule in the DFT code, with a search for lower electronic states, 4 runs (10 to 13 atoms): 22 to 54 s each on 8 vCPUs (AMD EPYC).", "ωB97M-V single point of a molecule in the DFT code, with a search for lower electronic states, 2 runs (10 to 13 atoms): 58 to 81 s each on 8 vCPUs (AMD EPYC).", "rev-vdW-DF2 single point, with a search for lower electronic states, 4 runs (128 to 141 atoms): 40 to 61 s each on 16 vCPUs (AMD EPYC, Intel Xeon, Intel Xeon 6975P-C).", "RPBE single point, with a search for lower electronic states, 4 runs (128 to 141 atoms): 21 to 78 s each on 16 vCPUs (AMD EPYC, Intel Xeon).", "HSE06-D3(BJ) single point, with a search for lower electronic states (128 atoms): 358 s on 16 vCPUs (AMD EPYC).", "ωB97M-V single point, with a search for lower electronic states (128 atoms): 562 s on 16 vCPUs (AMD EPYC).", "rev-vdW-DF2 single points on 4 structures in the DFT code, with a search for lower electronic states (141 atoms): 166 s on 16 vCPUs (AMD EPYC).", "RPBE single points on 4 structures in the DFT code, with a search for lower electronic states (141 atoms): 139 s on 16 vCPUs (AMD EPYC).", "HSE06-D3(BJ) single points on 4 structures in the DFT code, with a search for lower electronic states (141 atoms): 57 s on one H100.", "ωB97M-V single points on 4 structures in the DFT code, with a search for lower electronic states (141 atoms): 113 s on one H100.", "r²SCAN+rVV10 force constants by finite differences in the DFT code, 5 runs (128 to 141 atoms): 521 to 1,143 s each on 16 vCPUs (AMD EPYC, Intel Xeon).", "r²SCAN+rVV10 force constants by finite differences in the DFT code, 2 runs (10 to 13 atoms): 194 to 238 s each on 8 vCPUs (AMD EPYC).", "search for bound states with the learned potential PET-MAD and D3(BJ) (141 atoms): 342 s on 16 vCPUs (Intel Xeon).", "HSE06-D3(BJ) single point, with a search for lower electronic states (141 atoms): 17 s on one H100.", "ωB97M-V single point, with a search for lower electronic states (141 atoms): 33 s on one H100.", "HSE06-D3(BJ) single point, with a search for lower electronic states, 2 runs (128 to 131 atoms): 11 to 13 s each on one H200.", "ωB97M-V single point, with a search for lower electronic states, 2 runs (128 to 131 atoms): 24 to 27 s each on one H200.", "search for low forms with the learned potential PET-MAD and D3(BJ) (131 atoms): 1,022 s on 16 vCPUs (AMD EPYC).", "r²SCAN+rVV10 relaxation of a molecule in the DFT code, with the learned potential OrbMol-v2 choosing the steps, 2 runs (10 to 13 atoms): 19 to 30 s each on 16 vCPUs (AMD EPYC).", "a run of the DFT code that needed more memory, 2 runs (10 to 13 atoms): 47 to 98 s each on 8 vCPUs (AMD EPYC).", "ωB97M-V single point of a molecule in the DFT code, with a search for lower electronic states, 2 runs (10 to 13 atoms): 16 to 26 s each on one H200."]}